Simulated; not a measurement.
{"material": "amorphous SiO₂/largely crystalline HfO₂ with an oxide layer of 75% Ta and 25% Dy", "family": "dipole layers between amorphous silica and largely crystalline hafnia", "design": {"dopant": "Dy", "codopant": "Ta", "share": 75}, "added_cations_1e14_per_cm2": {"Dy": 1.81, "Ta": 5.44}, "method": "Learned potentials made this structure. NEP89 quenched the two films, and PET-MAD relaxed them, and then, with every mass set to 25 u, melted the middle of the stack at 5000 K, held it at 3200 K for 4.5 ps, cooled it to 1400 K in 9 ps and then to 100 K, and relaxed it. r²SCAN in our DFT code at 500 eV (PAW, Γ point, dipole correction) then relaxed it for up to 12 steps, towards 0.12 eV/Å. Atoms tagged 0 stayed where the potentials put them, and those tagged 2 moved as one body. The undoped stacks' and crystalline oxides' values were calculated beforehand in our DFT code, with the same PAW files. A threshold shift is the vacuum step of a blank, which is the same stack with a layer of HfO₂, less this stack's. The learned potential is poor for open 4f shells, so it melted Y in place of Dy, and only the DFT relaxation tells the two apart. There Dy is trivalent, with its 4f electrons held in the core, so their levels are left out of the gap.", "check_against_measurements": "This method missed its check: for six elements, differences between mean shifts were 0.32 V off, where 0.25 was allowed and predicting no change gives 0.44. That supports a large change's direction, and not its size. The other quantities are unchecked. Measured with Dy alone, in other stacks: about −0.25 V from a 1 nm cap, of which an unknown share reached the interface (Van Elshocht et al., Journal of Vacuum Science and Technology B 27, 209, 2009).", "limits": "There is no silicon channel, gate metal or fixed charge, and the layer was put at the interface by hand. The potentials have no explicit long-range electrostatics. PET-MAD's energies favour large dipoles more than r²SCAN's do, so it probably exaggerates differences between layers. The slab's free faces can set its gap. The melt's height is fixed by an assumed volume for each oxide, which the added thickness mostly repeats.", "note": "This is one small glass. Its step scatters from glass to glass by 0.6 to 1.2 V, depending on the layer, so only the mean of many is a prediction. A state's shares are as our DFT code divides it among the atoms, and another division would give other shares.", "caution": "Some of these results are doubtful; see the notes after them.", "zero_of_the_shifts": "The blank only adds HfO₂ to HfO₂, which should shift nothing, yet its vacuum step lies 0.26 ± 0.05 V from that of the stack with no layer, for an unknown cause. So the zero of these shifts is unsure by about that much, and those from the blank were mostly more negative than the measured ones. This layer's mean shift is negative from the blank and positive from the stack with no layer, so the calculation doesn't show which way it moves a threshold.", "threshold_shift_of_all_cells_V": {"mean": -0.129, "standard_error": 0.079, "cells": 127, "mean_from_the_stack_with_no_layer": 0.136}, "r2SCAN": {"vacuum_step_hafnia_less_silica_eV": -2.604, "slab_gap_eV": 2.813, "highest_filled_state_shares": {"Si": 0.03, "O": 0.97, "Hf": 0.0, "Ta": 0.01, "Dy": 0.0}, "lowest_empty_state_shares": {"Si": 0.0, "O": 0.34, "Hf": 0.07, "Ta": 0.59, "Dy": 0.0}, "threshold_shift_V": 1.983, "largest_force_left_eV_per_angstrom": 0.107, "dopants": {"Dy": {"effective_coordination_number": 4.77, "oxygen_bond_angstrom": 2.206, "share_of_its_oxygens_on_Si": 0.5, "share_of_its_oxygens_on_Hf": 0.5}, "Ta": {"effective_coordination_number": 5.18, "oxygen_bond_angstrom": 1.948, "share_of_its_oxygens_on_Si": 0.48, "share_of_its_oxygens_on_Hf": 0.52}}, "Si_O_Si_bridges": 37, "oxygens_on_one_Si": 22, "O_O_bonds": 0}, "structure_from_the_learned_potentials": {"cell_angstrom": [10.5, 10.5, 30.0], "elements": "Si O O Si Si O O O O Si O O O Si O Si O Si O O O O Si O Si Si Si Si O O Si O O O Si Si Si Si O O O O Si O O O Si O O O O O O O O Si O O O O O O O O O Si O Si O Si O Si O O O Hf O O Hf O Hf Hf Hf O O Hf Hf O Hf O O O Hf O Hf O O O O O Hf Hf O O Hf O Hf O O O O O O Hf Hf O O Hf O O O O O Hf O Hf O O O Hf O Hf O O O Hf Hf O O Hf O O O O Ta O Ta Ta O O Dy O O O Dy Ta O O O Ta O O O O O O Ta O O O", "tags": "01111010111010101101110001110011001101001000010100111111110111100010000121221121212121122221121111212221221111211112212212112222221221121211212111111111111111111111111111", "positions_angstrom": [[6.169, 8.598, 8.616], [9.967, 1.702, 12.637], [9.967, 3.268, 9.731], [8.629, 1.26, 11.811], [7.948, 4.526, 15.948], [3.147, 6.063, 6.857], [2.058, 7.906, 14.134], [7.966, 6.501, 6.114], [5.481, 8.017, 9.994], [8.054, 8.706, 12.258], [9.204, 7.496, 16.966], [3.481, 0.656, 8.277], [3.953, 2.782, 15.51], [1.668, 5.991, 7.547], [6.456, 8.411, 12.436], [1.436, 3.488, 6.248], [2.81, 9.747, 12.39], [3.217, 0.52, 13.294], [7.749, 8.847, 8.808], [7.26, 3.101, 15.702], [5.1, 1.047, 10.283], [1.624, 7.542, 11.556], [9.06, 3.06, 6.594], [9.16, 4.525, 7.238], [2.323, 1.757, 8.465], [9.87, 4.413, 10.896], [4.014, 4.011, 14.4], [0.883, 7.128, 10.209], [2.502, 4.258, 5.235], [5.231, 5.897, 5.457], [8.95, 7.989, 9.462], [8.327, 4.592, 11.36], [0.892, 1.212, 8.986], [1.892, 6.64, 9.027], [5.517, 7.446, 11.541], [0.08, 7.272, 17.657], [6.396, 6.218, 6.601], [2.649, 8.148, 12.622], [6.425, 4.864, 7.538], [9.197, 1.808, 7.627], [8.985, 8.254, 13.456], [5.918, 7.503, 7.457], [6.14, 3.351, 6.961], [2.119, 2.193, 6.912], [5.834, 2.175, 8.031], [2.965, 2.602, 9.767], [3.899, 4.96, 5.884], [4.072, 7.454, 12.293], [10.445, 3.09, 5.653], [4.702, 3.563, 6.212], [1.69, 9.556, 16.38], [3.771, 1.716, 12.315], [10.442, 5.853, 10.466], [0.385, 4.038, 12.11], [6.07, 5.924, 11.645], [4.17, 2.25, 10.848], [2.59, 3.883, 13.635], [8.96, 0.975, 10.202], [7.493, 2.953, 6.079], [1.342, 7.055, 16.665], [8.413, 7.784, 10.962], [0.012, 8.426, 9.69], [4.19, 5.412, 15.268], [9.209, 6.753, 8.445], [0.376, 6.528, 6.627], [5.028, 0.92, 8.695], [8.102, 10.306, 12.19], [9.854, 1.72, 9.11], [5.696, 10.062, 8.195], [9.309, 6.097, 6.997], [1.32, 4.409, 7.608], [2.152, 8.181, 15.735], [7.312, 10.124, 22.947], [7.285, 5.76, 19.15], [2.058, 2.389, 24.713], [5.562, 3.76, 23.238], [5.296, 6.172, 20.617], [3.747, 8.048, 16.076], [3.814, 6.344, 24.34], [2.035, 0.993, 20.78], [2.062, 3.759, 23.24], [5.703, 9.667, 19.012], [9.061, 9.01, 23.24], [5.461, 0.871, 20.508], [5.565, 5.198, 24.764], [7.179, 1.995, 20.647], [0.386, 7.398, 20.67], [7.311, 7.598, 22.756], [0.314, 6.345, 24.34], [0.309, 7.597, 22.756], [9.062, 7.64, 24.713], [5.602, 8.676, 21.048], [0.01, 2.683, 16.959], [5.564, 10.448, 24.763], [1.852, 4.632, 19.315], [3.783, 8.95, 19.156], [7.551, 8.623, 19.369], [9.08, 3.492, 21.088], [2.059, 7.638, 24.715], [9.039, 1.461, 17.02], [2.061, 9.009, 23.242], [7.314, 6.345, 24.339], [3.807, 7.597, 22.757], [7.464, 0.539, 18.936], [0.312, 1.096, 24.338], [0.312, 10.123, 22.95], [0.314, 1.997, 20.701], [9.109, 6.275, 20.794], [8.945, 0.874, 20.952], [2.187, 6.292, 20.369], [0.308, 2.347, 22.754], [1.837, 3.542, 21.072], [0.205, 3.329, 19.055], [8.966, 4.68, 19.373], [7.134, 7.127, 20.672], [9.062, 10.448, 24.764], [3.806, 2.347, 22.754], [5.65, 4.511, 19.171], [0.314, 4.874, 22.95], [2.063, 10.447, 24.764], [2.172, 4.164, 17.374], [5.559, 2.39, 24.709], [4.554, 5.912, 18.072], [3.772, 7.62, 20.651], [2.065, 5.197, 24.765], [3.812, 1.096, 24.338], [9.059, 2.39, 24.709], [3.812, 4.873, 22.95], [5.56, 7.64, 24.712], [9.062, 3.761, 23.238], [5.392, 3.02, 17.701], [7.313, 1.096, 24.336], [3.811, 10.123, 22.95], [5.828, 8.37, 17.411], [0.186, 6.005, 18.784], [5.562, 9.011, 23.239], [3.751, 2.025, 20.61], [7.308, 2.349, 22.753], [5.629, 3.428, 21.029], [7.043, 1.606, 16.927], [9.063, 5.198, 24.764], [9.392, 8.885, 21.103], [7.313, 4.876, 22.948], [1.755, 1.666, 17.069], [5.448, 9.597, 15.708], [9.069, 4.35, 17.202], [3.441, 2.731, 17.329], [0.893, 2.809, 13.451], [3.664, 3.723, 19.354], [4.264, 10.46, 14.447], [8.212, 7.298, 15.085], [7.412, 2.33, 12.066], [5.419, 3.94, 13.548], [0.038, 0.564, 19.095], [2.006, 10.258, 18.372], [6.549, 4.09, 12.001], [6.063, 7.892, 15.042], [1.983, 8.651, 21.165], [1.887, 1.217, 13.882], [5.107, 6.607, 16.432], [5.3, 0.305, 17.294], [3.533, 1.325, 18.707], [5.155, 3.541, 10.865], [8.535, 5.233, 14.656], [7.446, 3.231, 19.098], [0.132, 3.218, 15.065], [9.037, 9.998, 19.584], [6.99, 0.089, 15.495], [0.179, 8.501, 18.851], [6.782, 5.628, 16.453]]}, "structure_after_r2SCAN": {"cell_angstrom": [10.5, 10.5, 30.0], "elements": "Si O O Si Si O O O O Si O O O Si O Si O Si O O O O Si O Si Si Si Si O O Si O O O Si Si Si Si O O O O Si O O O Si O O O O O O O O Si O O O O O O O O O Si O Si O Si O Si O O O Hf O O Hf O Hf Hf Hf O O Hf Hf O Hf O O O Hf O Hf O O O O O Hf Hf O O Hf O Hf O O O O O O Hf Hf O O Hf O O O O O Hf O Hf O O O Hf O Hf O O O Hf Hf O O Hf O O O O Ta O Ta Ta O O Dy O O O Dy Ta O O O Ta O O O O O O Ta O O O", "tags": "01111010111010101101110001110011001101001000010100111111110111100010000121221121212121122221121111212221221111211112212212112222221221121211212111111111111111111111111111", "positions_angstrom": [[6.169, 8.598, 8.616], [9.932, 1.555, 12.512], [9.926, 3.253, 9.727], [8.552, 1.205, 11.738], [7.447, 4.28, 15.739], [3.147, 6.063, 6.857], [1.915, 7.817, 14.03], [7.966, 6.501, 6.114], [5.546, 8.023, 10.051], [8.099, 8.664, 12.254], [8.79, 7.157, 16.637], [3.481, 0.656, 8.277], [3.608, 2.675, 15.412], [1.668, 5.991, 7.547], [6.535, 8.26, 12.571], [1.436, 3.488, 6.248], [2.579, 9.719, 12.28], [3.022, 0.466, 13.199], [7.749, 8.847, 8.808], [6.808, 2.827, 15.572], [5.098, 1.047, 10.285], [1.606, 7.396, 11.525], [9.06, 3.06, 6.594], [9.16, 4.525, 7.238], [2.323, 1.757, 8.465], [9.726, 4.42, 10.84], [3.749, 3.918, 14.312], [0.845, 7.08, 10.175], [2.502, 4.258, 5.235], [5.231, 5.897, 5.457], [8.943, 7.985, 9.45], [8.167, 4.613, 11.219], [0.892, 1.212, 8.986], [1.892, 6.64, 9.027], [5.512, 7.437, 11.59], [-0.36, 7.034, 17.417], [6.396, 6.218, 6.601], [2.56, 8.122, 12.559], [6.425, 4.864, 7.538], [9.197, 1.808, 7.627], [8.99, 8.177, 13.478], [5.918, 7.503, 7.457], [6.14, 3.351, 6.961], [2.119, 2.193, 6.912], [5.834, 2.175, 8.031], [2.981, 2.614, 9.757], [3.899, 4.96, 5.884], [4.06, 7.579, 12.305], [10.445, 3.09, 5.653], [4.702, 3.563, 6.212], [1.251, 9.386, 16.232], [3.677, 1.642, 12.278], [10.394, 5.814, 10.416], [0.092, 4.043, 12.157], [5.972, 5.897, 11.78], [4.164, 2.242, 10.856], [2.38, 3.816, 13.47], [8.895, 0.952, 10.141], [7.493, 2.953, 6.079], [0.967, 6.884, 16.495], [8.414, 7.753, 10.954], [0.001, 8.417, 9.704], [3.772, 5.315, 15.193], [9.209, 6.753, 8.445], [0.376, 6.528, 6.627], [5.028, 0.92, 8.695], [8.032, 10.251, 12.146], [9.854, 1.72, 9.11], [5.696, 10.062, 8.195], [9.309, 6.097, 6.997], [1.32, 4.409, 7.608], [1.813, 8.036, 15.625], [6.864, 9.859, 22.779], [6.845, 5.525, 19.004], [1.61, 2.123, 24.545], [5.114, 3.495, 23.07], [4.876, 5.931, 20.51], [3.38, 7.934, 16.103], [3.366, 6.078, 24.172], [1.608, 0.775, 20.644], [1.614, 3.493, 23.072], [5.269, 9.452, 18.901], [8.613, 8.745, 23.072], [5.056, 0.642, 20.383], [5.117, 4.933, 24.596], [6.776, 1.778, 20.476], [-0.055, 7.166, 20.472], [6.862, 7.333, 22.588], [-0.134, 6.08, 24.172], [-0.139, 7.332, 22.588], [8.614, 7.374, 24.546], [5.155, 8.428, 20.898], [-0.367, 2.515, 16.782], [5.116, 10.183, 24.595], [1.418, 4.406, 19.14], [3.357, 8.73, 19.018], [7.127, 8.413, 19.277], [8.622, 3.244, 20.912], [1.611, 7.373, 24.548], [8.674, 1.291, 16.898], [1.613, 8.744, 23.074], [6.866, 6.08, 24.172], [3.359, 7.332, 22.589], [7.059, 0.322, 18.798], [-0.136, 0.83, 24.17], [-0.136, 9.858, 22.782], [-0.115, 1.764, 20.532], [8.695, 6.019, 20.612], [8.517, 0.624, 20.832], [1.745, 6.064, 20.182], [-0.14, 2.081, 22.586], [1.381, 3.318, 20.905], [-0.235, 3.115, 18.883], [8.532, 4.454, 19.162], [6.707, 6.879, 20.517], [8.614, 10.183, 24.596], [3.357, 2.081, 22.586], [5.216, 4.28, 19.01], [-0.134, 4.609, 22.783], [1.615, 10.182, 24.596], [1.747, 3.942, 17.209], [5.111, 2.125, 24.541], [4.101, 5.716, 18.012], [3.338, 7.361, 20.471], [1.617, 4.932, 24.597], [3.364, 0.831, 24.17], [8.611, 2.125, 24.542], [3.364, 4.608, 22.782], [5.112, 7.374, 24.544], [8.614, 3.495, 23.07], [4.978, 2.756, 17.624], [6.865, 0.831, 24.169], [3.363, 9.857, 22.782], [5.484, 8.149, 17.346], [-0.247, 5.774, 18.556], [5.113, 8.745, 23.071], [3.334, 1.775, 20.44], [6.86, 2.084, 22.585], [5.208, 3.19, 20.86], [6.676, 1.376, 16.828], [8.615, 4.933, 24.596], [8.975, 8.638, 20.947], [6.865, 4.61, 22.78], [1.353, 1.454, 16.946], [5.12, 9.394, 15.613], [8.629, 4.163, 16.943], [3.024, 2.505, 17.188], [0.701, 2.748, 13.365], [3.218, 3.473, 19.192], [4.021, 10.319, 14.351], [7.784, 7.068, 14.733], [7.404, 2.312, 12.116], [5.186, 3.861, 13.576], [-0.37, 0.326, 18.976], [1.584, 10.034, 18.221], [6.526, 4.082, 12.149], [5.665, 7.651, 14.975], [1.535, 8.404, 20.99], [1.733, 1.175, 13.836], [4.716, 6.442, 16.38], [4.909, 0.086, 17.168], [3.137, 1.057, 18.564], [5.165, 3.511, 10.972], [7.821, 4.91, 14.294], [7.053, 2.994, 18.902], [-0.177, 3.12, 14.934], [8.616, 9.772, 19.442], [6.707, -0.182, 15.452], [-0.324, 8.252, 18.636], [6.331, 5.359, 16.342]]}, "notes_on_the_results": {"known_limit": "Where our DFT code holds a lanthanide's 4f shell in the core, it uses pslibrary's PAW files with an added f projector. That projector was set by agreement with VASP, so a repeat in VASP isn't wholly independent. "}, "run_times": ["melt and quench of 2 cells with the learned potential PET-MAD, 64 runs (170 atoms): 2,599 to 6,915 s each on 4 vCPUs (AMD EPYC, Intel Xeon).", "r²SCAN relaxation in our DFT code, 128 runs (170 atoms): 125 to 1,267 s each on 16 vCPUs (AMD EPYC, Intel Xeon).", "HSE06 single point in our DFT code, 4 runs (170 atoms): 543 to 1,200 s each on 16 vCPUs (AMD EPYC, Intel Xeon)."]}